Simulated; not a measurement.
{"material": "amorphous Si₆₅Al₃₀Ca₅ oxynitride with 52% N", "family": "silicate glasses and oxynitrides", "design": {"base": "Si", "second": "Ca", "second_percent": 5, "third": "Al", "third_percent": 30, "fourth": null, "fourth_percent": 0, "nitrogen": 52}, "nominal_atomic_percent": {"Al": 12.35, "Ca": 2.06, "N": 30.59, "O": 28.24, "Si": 26.76}, "method": "One cell of this glass, which learned potentials quenched from the melt and DFT then relaxed. One cell's values scatter about the glass's. Springs kept the hot anions from pairing. So fast a quench leaves more disorder than a real glass has, and the composition may really crystallise or unmix. VASP then calculated the cells in r²SCAN+rVV10 at one k-point, without spin. A cell counts as relaxed if no force is over 0.15 eV/Å. A learned potential proposes how the ions follow a strain or a field, and directions in which it slides are pinned. That can leave one cell's modulus a fifth too high. The moduli are Voigt's averages, an upper bound. Neighbours are counted within 1.32 times the cation's usual distance to its three nearest anions, and their means are over the cations. The mean bond length averages each kind of bond's median. The formation energy is from the elements' crystals and molecules, whose runs had their own cutoff and k-meshes, with no correction. The electrons' responses are plain r²SCAN's. The spectrum is of independent electrons on a finer mesh, with the empty bands raised by HSE06's shift. Tauc's line is fitted where α is 30,000 to 200,000 per cm, and no gap is given where it ends well below the cells' lowest transitions. The index is at 633 nm, from ε∞ in a finite field, with that spectrum's dispersion.", "check_against_measurements": {"summary": "Against measurements on dense films and bulk glasses of oxides and oxynitrides, this method's mean error, and its root-mean-square error in a change, were: density 1% low and 5% (45 cases); Young's modulus 18% low and 21% (29 cases); index 1% high and 3% (34 cases); dielectric constant κ 3% low and 37% (76 cases); Tauc gap 13% low and 23% (31 cases, and 1 with no value). Over amorphous materials of all sorts, they were 1% high and 2% for 50 bond lengths, and 1% high and 13% for 53 coordination numbers. No formation energy or thermal conductivity was compared.", "properties": {"density": {"bar": "met", "least_change_taken_as_resolved": "12%"}, "Young's modulus": {"bar": "missed, with an error in a change of 21% (23% among films), against a bar of 11% and 64% for predicting no change", "least_change_taken_as_resolved": "26%"}, "refractive index": {"bar": "missed, with an error in a change of 4.1% among films, against a bar of 3.5% and 19% for predicting no change", "least_change_taken_as_resolved": "7%"}, "dielectric constant κ": {"bar": "missed, with an error in a change of 37% (45% among films), against a bar of 15% and 90% for predicting no change", "least_change_taken_as_resolved": "45%"}, "Tauc gap": {"bar": "missed, with an error in a change of 23%, against a bar of 9% and 39% for predicting no change", "least_change_taken_as_resolved": "26%"}, "mean bond length": {"bar": "missed, with an error in a change of 2.7% among films, against a bar of 2% and 22% for predicting no change", "least_change_taken_as_resolved": "4%"}, "mean coordination number": {"bar": "missed, with an error in a change of 13% (15% among films), against a bar of 10% and 69% for predicting no change", "least_change_taken_as_resolved": "17%"}}}, "atoms_in_the_cell": {"Al": 12, "Ca": 2, "N": 30, "O": 27, "Si": 26}, "density_g_per_cm3": 2.83, "youngs_modulus_gpa": 155.896, "mean_coordination": 4.125, "mean_bond_length_angstrom": 1.789, "formation_energy_ev_per_atom": -2.011, "static_dielectric_constant": 7.755, "refractive_index": 1.806, "tauc_gap_ev": 4.945, "bulk_modulus_gpa": 112.534, "shear_modulus_gpa": 61.419, "electronic_dielectric_constant": 3.19, "hse06_gap_between_levels_at_gamma_ev": 4.215, "failures": [], "structure_from_the_learned_potential": {"cubic_cell_side_angstrom": 10.55, "positions_angstrom": {"Al": [[6.189, 9.635, 0.148], [2.507, 9.295, 1.291], [10.299, 5.655, 0.565], [8.995, 10.511, 3.656], [7.198, 6.603, 0.462], [3.197, 2.904, 5.939], [3.069, 0.152, 4.264], [5.072, 2.884, 0.608], [1.888, 3.904, 8.349], [0.856, 1.523, 6.228], [7.153, 7.785, 5.979], [5.168, 9.354, 7.63]], "Ca": [[4.389, 6.247, 6.808], [2.094, 3.03, 2.694]], "N": [[5.612, 2.025, 2.237], [2.958, 2.481, 8.936], [6.153, 4.531, 3.661], [9.682, 9.849, 0.248], [0.34, 7.642, 4.256], [7.208, 0.282, 9.781], [2.669, 7.815, 2.486], [9.069, 7.924, 6.225], [0.761, 1.57, 0.104], [6.974, 2.006, 4.912], [4.839, 0.468, 4.376], [5.68, 2.505, 9.344], [0.614, 10.295, 6.733], [9.845, 2.435, 6.036], [8.525, 8.874, 2.797], [3.013, 0.002, 10.441], [8.431, 2.767, 10.127], [6.364, 6.939, 2.053], [7.717, 8.314, 10.504], [2.516, 8.051, 10.167], [2.488, 9.222, 5.015], [9.78, 1.191, 2.494], [3.286, 9.338, 7.653], [6.119, 4.511, 0.792], [0.396, 5.334, 5.655], [9.901, 7.126, 1.629], [5.905, 9.712, 1.973], [10.364, 3.809, 1.192], [8.743, 0.055, 5.463], [8.029, 3.321, 2.387]], "O": [[8.376, 4.342, 5.345], [8.47, 6.312, 3.838], [0.306, 3.747, 9.075], [1.605, 5.363, 3.043], [1.684, 3.007, 6.817], [1.152, 7.711, 6.857], [6.131, 10.477, 6.742], [6.587, 6.117, 5.731], [2.441, 5.626, 8.576], [4.555, 1.849, 6.631], [1.857, 5.742, 0.631], [2.222, 1.554, 4.929], [5.013, 9.155, 9.459], [0.151, 6.534, 9.625], [6.491, 8.455, 4.464], [8.439, 5.379, 0.279], [4.137, 4.041, 7.232], [10.451, 3.538, 3.79], [1.011, 9.924, 1.966], [8.945, 9.716, 8.106], [5.955, 7.885, 7.266], [7.727, 1.874, 7.552], [2.904, 4.08, 4.698], [3.38, 0.122, 2.481], [2.737, 6.635, 4.965], [3.316, 2.575, 0.885], [4.008, 5.391, 2.131]], "Si": [[7.788, 3.904, 0.755], [10.524, 7.079, 5.891], [3.291, 9.292, 9.366], [5.031, 0.463, 2.693], [9.1, 8.516, 1.108], [1.849, 5.302, 4.671], [7.365, 5.337, 4.589], [9.539, 7.392, 3.254], [9.652, 2.93, 2.489], [0.072, 0.396, 1.163], [2.513, 1.598, 10.31], [2.064, 7.939, 4.065], [6.668, 8.456, 2.884], [8.334, 1.669, 6.032], [4.455, 2.722, 8.201], [8.469, 9.745, 9.604], [5.694, 1.019, 5.654], [6.652, 2.858, 3.352], [1.761, 6.619, 9.701], [1.92, 9.184, 6.634], [5.634, 5.39, 2.246], [9.94, 3.95, 5.323], [2.6, 6.207, 2.008], [9.559, 9.594, 6.609], [10.232, 2.908, 10.273], [7.278, 1.858, 9.137]]}}, "structure_relaxed_by_dft": {"cubic_cell_side_angstrom": 10.523, "positions_angstrom": {"Al": [[6.175, 9.606, 0.162], [2.51, 9.277, 1.298], [10.286, 5.64, 0.546], [9.002, 10.471, 3.647], [7.143, 6.561, 0.442], [3.193, 2.89, 5.909], [3.054, 0.146, 4.244], [5.048, 2.907, 0.601], [1.874, 3.902, 8.315], [0.854, 1.514, 6.205], [7.144, 7.768, 5.99], [5.175, 9.321, 7.636]], "Ca": [[4.395, 6.236, 6.769], [2.086, 3.012, 2.69]], "N": [[5.581, 2.037, 2.218], [2.944, 2.483, 8.903], [6.121, 4.523, 3.656], [9.653, 9.815, 0.248], [0.34, 7.619, 4.257], [7.176, 0.283, 9.754], [2.667, 7.79, 2.476], [9.052, 7.898, 6.232], [0.751, 1.562, 0.083], [6.955, 1.997, 4.894], [4.813, 0.491, 4.363], [5.662, 2.518, 9.324], [0.624, 10.269, 6.728], [9.817, 2.42, 6.037], [8.502, 8.836, 2.791], [3.005, 0.012, 10.415], [8.407, 2.763, 10.093], [6.339, 6.934, 2.051], [7.691, 8.285, 10.471], [2.516, 8.026, 10.147], [2.495, 9.189, 5.007], [9.76, 1.191, 2.485], [3.293, 9.325, 7.638], [6.115, 4.534, 0.782], [0.396, 5.314, 5.655], [9.896, 7.096, 1.627], [5.909, 9.701, 1.984], [10.332, 3.802, 1.187], [8.727, 0.048, 5.449], [8.006, 3.32, 2.381]], "O": [[8.34, 4.317, 5.341], [8.45, 6.283, 3.833], [0.301, 3.756, 9.051], [1.586, 5.346, 3.028], [1.677, 3.006, 6.785], [1.169, 7.687, 6.854], [6.12, 10.434, 6.72], [6.565, 6.108, 5.725], [2.444, 5.608, 8.542], [4.537, 1.83, 6.623], [1.83, 5.719, 0.615], [2.205, 1.543, 4.907], [4.997, 9.129, 9.456], [0.145, 6.535, 9.575], [6.477, 8.441, 4.477], [8.43, 5.376, 0.263], [4.134, 4.035, 7.194], [10.425, 3.527, 3.794], [1.008, 9.899, 1.965], [8.923, 9.717, 8.088], [5.96, 7.848, 7.291], [7.684, 1.878, 7.527], [2.898, 4.051, 4.658], [3.378, 0.106, 2.464], [2.74, 6.602, 4.952], [3.294, 2.587, 0.88], [3.985, 5.363, 2.103]], "Si": [[7.783, 3.903, 0.749], [10.505, 7.056, 5.895], [3.281, 9.272, 9.35], [5.022, 0.472, 2.686], [9.079, 8.472, 1.099], [1.839, 5.275, 4.658], [7.336, 5.319, 4.585], [9.521, 7.358, 3.247], [9.628, 2.926, 2.484], [0.068, 0.394, 1.155], [2.502, 1.603, 10.276], [2.063, 7.911, 4.055], [6.655, 8.439, 2.894], [8.31, 1.66, 6.017], [4.442, 2.721, 8.176], [8.437, 9.717, 9.583], [5.683, 1.012, 5.641], [6.627, 2.855, 3.34], [1.756, 6.609, 9.657], [1.928, 9.162, 6.624], [5.61, 5.391, 2.249], [9.907, 3.934, 5.331], [2.581, 6.187, 1.99], [9.543, 9.57, 6.598], [10.198, 2.902, 10.24], [7.252, 1.858, 9.114]]}}, "run_times": ["melt and quench on the learned potential PET-MAD-S 1.6 (with VASP's single points, to correct its pressure), 6 runs (97 to 102 atoms): 4,993 to 6,360 s each on 4 vCPUs (Intel Xeon).", "r²SCAN+rVV10 relaxation in VASP, 6 runs (97 to 102 atoms): 208 to 379 s each on 16 vCPUs (AMD EPYC, Intel Xeon).", "r²SCAN response to a field in VASP, 4 runs (97 to 102 atoms): 486 to 1,050 s each on 16 vCPUs (AMD EPYC, Intel Xeon).", "r²SCAN+rVV10 force constants in VASP, 4 runs (97 to 102 atoms): 422 to 599 s each on 16 vCPUs (AMD EPYC).", "r²SCAN+rVV10 elastic constants in VASP, 6 runs (97 to 102 atoms): 570 to 903 s each on 16 vCPUs (AMD EPYC, Intel Xeon).", "HSE06 levels in VASP, 4 runs (97 to 102 atoms): 101 to 252 s each on 16 vCPUs (AMD EPYC, Intel Xeon).", "r²SCAN optical spectrum in VASP, 4 runs (97 to 102 atoms): 428 to 534 s each on 16 vCPUs (AMD EPYC, Intel Xeon)."]}